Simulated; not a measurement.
{"formula": "GdPt3", "space_group": "Pm-3m", "property": "optical response and colour of a metal", "method": {"name": "r²SCAN", "program": "dft", "known_error": "In our tests on 21 metals, its reflectance near 633 nm missed the measured one by 4 percentage points in the median, but by 19 to 28 in copper, TiN and AuAl₂, and in an earlier test by 38 in VN."}, "notes": ["The spectrum is that of independent particles, without local fields or spin–orbit coupling. The free electrons' damping isn't calculated, but taken as 0.1 eV. The transitions between bands are smeared by 0.1 eV, and their lifetimes, which would smooth peaks and dips, are left out.", "A reflectance is a flat surface's at normal incidence, and the colour is that of its mirror reflection in daylight. They and ε are means over polarisations. The film is free-standing and has that mean ε, and the sunlight is AM1.5G. The sphere is far smaller than the wavelength, and a value for a range is a mean over photon energy.", "These are the figures of the magnetic order that is given, and can change much with that order. The plasma energy and colour can be far off if the moments are false. r²SCAN misplaces the f levels of Gd, so the transitions from or to them are unreliable.", "The lowest plasmon is taken as the first energy at which ε₁ rises through zero with an ε₂ under 2, or under 5 if that zero is sharp. The strongest peak of energy loss can lie far higher. Over 8 eV ε₁ often grazes zero, so the plasmon can be many eV wide, and another zero could have counted. Its energy hasn't been tested against measurement.", "The remaining notes are on the crystal's structure and ground state.", "A non-collinear magnetic order, of which none was calculated, may be lower.", "r²SCAN can choose the wrong magnetic order in a metal."], "values": {"unscreened_plasma_energy_of_free_electrons_eV": 4.94, "lowest_plasmon_eV": 13.31, "interband_onset_eV": null, "reflectance_percent": {"450 nm": 66, "550 nm": 59, "633 nm": 47, "650 nm": 46}, "permittivity_at_633_nm": {"ε1": 20, "ε2": 16}, "interband_ε2": {"0.5 eV": 20, "0.75 eV": 16, "1 eV": 11, "1.25 eV": 8.0, "1.5 eV": 16, "2 eV": 17, "3 eV": 17, "5 eV": 11}, "colour_CIELAB": {"L*": 80, "a*": -5, "b*": -7, "C*": 9}, "sunlight_absorbed_by_an_opaque_piece_percent": 45, "daylight_through_a_10_nm_film_percent": 12, "absorption_of_a_small_sphere_in_water_um2_per_um3": {"400 to 700 nm": 8.3, "700 to 1350 nm": 5.8}, "mean_interband_ε2_from_800_to_2500_nm": 13}, "structure": {"cell": {"a": 4.119}, "sites": [["Gd", "1a", 0, 0, 0], ["Pt", "3c", 0, 0.5, 0.5]], "relaxed_in": "r²SCAN", "starting_structure": "a measured one from the Crystallography Open Database"}, "ground_state": {"method": "r²SCAN", "program": "dft", "energy_above_hull_meV_per_atom": 0, "magnetic_order": "antiferromagnetic"}, "notes_on_the_results": {"notes": ["The mean ε₁ first rises through zero at 1.11 eV, but with an ε₂ of 12 that is too damped to count as a plasmon. The lowest zero that is sharp, or has little loss, is the plasmon at 13.31 eV.", "Up to 8 eV, the mean ε₂ of the transitions between bands has a local peak of 40 at 2.4 eV. It is already over 1 at 0.3 eV, the lowest energy that is looked at, so no onset is given. A clear window, in which it stays under 1 just above the plasmon, is looked for only where the plasmon lies under 5 eV.", "Between 0.5 and 5 eV, a small sphere of it in water absorbs with its most prominent peak at 1.12 eV, where its cross-section for each volume is 9.5 μm² per μm³ and ε is 0.45 + 11i. By 5 eV that cross-section has risen further, to 46. The sphere's plasmon needs ε₁ near −3.5 and a small ε₂."]}, "run_times": {"this_property": ["r²SCAN single point with independent-particle optics (8 atoms, 12×12×12 k-mesh, 96 empty bands, spin-polarised): 16 min on 16 vCPUs (AMD EPYC)."]}}